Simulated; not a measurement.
{"formula": "Li2TlSbCl6", "space_group": "R-3", "property": "electric field gradients and quadrupole couplings", "method": {"name": "r²SCAN+rVV10", "program": "dft", "known_error": "In our tests on 74 crystals, 83 quadrupole couplings of various elements lay typically 10% from the measured ones, and within 25% four times in five, though small ones can be far off."}, "notes": ["The gradients are for atoms at rest. Vzz is the tensor's principal value of largest size. A coupling is the size of eQVzz/h, for the isotope's tabulated quadrupole moment Q (Stone, IAEA, INDC(NDS)-0833, 2021).", "Spin–orbit coupling is left out, which can move the gradients at and beside Tl and Sb. In our tests it moved some heavy elements' by next to nothing, and Bi's in Bi₂Se₃ by over half.", "We haven't compared a gradient at Tl with measurement, so the known error doesn't cover it.", "The remaining notes are on the crystal's structure and ground state.", "Without spin–orbit coupling, the gap in r²SCAN+rVV10 of a halide of Tl or Pb is typically about 10% too narrow.", "With spin–orbit coupling a gap in r²SCAN+rVV10 is usually too narrow, so it needn't be nearer the real one than the gap without."], "structure": {"cell": {"a": 6.507, "c": 22.687}, "sites": [["Li", "6c", 0, 0, 0.1705], ["Tl", "3a", 0, 0, 0], ["Sb", "3b", 0, 0, 0.5], ["Cl", "18f", -0.0021, 0.3413, 0.5637]], "relaxed_in": "r²SCAN+rVV10", "starting_structure": "a calculated one from the Alexandria database"}, "values": {"sites": {"Li": {"Vzz_1e21_V_per_m2": 0.0}, "Tl": {"Vzz_1e21_V_per_m2": -9.46, "asymmetry": 0.0}, "Sb": {"Vzz_1e21_V_per_m2": 1.56, "asymmetry": 0.0, "isotope": "121Sb", "quadrupole_coupling_size_MHz": 20.4, "highest_NQR_line_MHz": 6.13}, "Cl": {"Vzz_1e21_V_per_m2": 9.1, "asymmetry": 0.17, "Vzz_axis": "towards a neighbouring Sb", "isotope": "35Cl", "quadrupole_coupling_size_MHz": 18.0, "highest_NQR_line_MHz": 9.03}}}, "ground_state": {"method": "r²SCAN+rVV10", "program": "dft", "energy_above_hull_meV_per_atom": 50, "magnetic_order": "none"}, "notes_on_the_results": {"notes": ["By Löwdin's projections, Cl's p orbital along the axis of Vzz holds 1.70 electrons, and the two across it 1.91 each on average. These counts move charge from anions to cations, so they compare only between sites with like neighbours, and to about 0.03 electron. In our tests such counts followed large changes of a gradient, but not always those of about 10%.", "At Li, Vzz is under 0.005 in size, and is counted as zero."]}, "run_times": {"this_property": ["r²SCAN+rVV10 single point with electric field gradients (10 atoms, 196 k-points): 10 s on 16 vCPUs (Intel Xeon).", "r²SCAN+rVV10 single point (10 atoms, 196 k-points): 8 s on 16 vCPUs (AMD EPYC).", "Together these used 4.8 vCPU-minutes."]}}